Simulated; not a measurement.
{"formula": "TiNi2Si3", "space_group": "I4/mmm", "property": "Bader charges", "method": {"name": "r²SCAN, with Bader's analysis of the density", "program": "our DFT code", "known_error": "In our tests on over 100 crystals, our DFT code's and VASP's mean charges of an element differed by 0.01 e in the median, and by about 0.3 e at most, in perchlorates, where our DFT code's match a calculation with all the electrons."}, "notes": ["Sites are numbered by element in the order of the structure's list, and are given only where an element's atoms differ by 0.05 e or more.", "A Bader charge is not an oxidation state: in a salt it's usually smaller, and in an alloy it also counts how the atoms share the space.", "Our own script averages the atoms' charges, and gives any maximum of the density on a bond between two like atoms of a non-metal or metalloid to those atoms.", "Electrons between the atoms, as in an electride, count as an atom's unless the density has a maximum there."], "structure": {"cell": {"a": 3.711, "c": 23.155}, "sites": [["Ti", "4e", 0, 0, 0.1494], ["Ni", "4d", 0, 0.5, 0.25], ["Ni", "4e", 0, 0, 0.3992], ["Si", "4e", 0, 0, 0.3055], ["Si", "8g", 0, 0.5, 0.0509]], "relaxed_in": "r²SCAN", "starting_structure": "a calculated one from the Alexandria database"}, "values": {"mean_charges_e": {"Ti": 1.51, "Ni": -1.13, "Si": 0.25}, "charges_of_unlike_sites_e": {"Ni1": -0.66, "Ni2": -1.6, "Si1": 0.14, "Si2": 0.31}, "mean_basin_volumes_Å3": {"Ti": 10.6, "Ni": 14.3, "Si": 13.5}}, "ground_state": {"method": "r²SCAN", "program": "our DFT code", "energy_above_hull_meV_per_atom": 82, "magnetic_order": "none"}, "run_times": {"this_property": ["Our DFT code, r²SCAN single point with Bader charges (12 atoms, 675 k-points): 55 s on 4 vCPUs (AMD EPYC)."]}}